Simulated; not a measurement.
{"formula": "Ca2ZrO4", "space_group": "Pbam", "property": "band gap under pressure", "method": {"name": "r²SCAN, from cells of slightly less and more volume with the shape and atoms relaxed, at 0 K", "program": "dft", "known_error": "In our tests of r²SCAN on nine mostly stiff crystals without moments, the gap's dE/d ln V was on average 1.0 eV from the measured one and its dE/dP 7 meV per GPa, though a soft crystal's error per GPa can be many times that."}, "notes": ["The remaining notes are on the crystal's structure and ground state.", "The gap in r²SCAN is typically 20 to 30% too narrow, by our tests."], "caution": "Some of these results are doubtful; see the notes after them.", "structure": {"cell": {"a": 5.716, "b": 9.854, "c": 3.289}, "sites": [["Ca", "4g", 0.0667, 0.3197, 0], ["Zr", "2b", 0, 0, 0.5], ["O", "4g", 0.2293, 0.0439, 0], ["O", "4h", 0.1389, 0.8055, 0.5]], "relaxed_in": "r²SCAN", "starting_structure": "a calculated one from the Open Quantum Materials Database"}, "values": {"gap_slope_with_pressure_meV_per_GPa": 5.3, "gap_slope_with_log_volume_eV": -0.7, "least_direct_gap_slope_with_log_volume_eV": -0.7, "hydrostatic_bulk_modulus_GPa": 132}, "ground_state": {"method": "r²SCAN", "program": "dft", "energy_above_hull_meV_per_atom": 0, "band_gap_eV": 4.37, "magnetic_order": "none"}, "notes_on_the_results": {"notes": ["With 2% less and more volume (steps of 0.02 in ln V), and the shape and atoms relaxed, the pressure changes by +2.75 and −2.53 GPa, which is a bulk modulus of 132 GPa. Each 1% of volume changes a by 0.28%, b by 0.47% and c by 0.24%.", "The r²SCAN gap changes by +13 meV when squeezed and by −15 meV when stretched, so dE/d ln V is −0.70 eV and dE/dP is 5.3 meV per GPa.", "The gap stays direct, so the least direct gap has nearly the same slope.", "A slope of under 1 eV in the volume is within the method's error, so even its sign is unsure.", "The remaining notes are on the crystal's structure and ground state.", "Learned potentials relaxed some other structures of this formula and put them higher, and DFT didn't calculate them, so one may still be lower."]}, "run_times": {"this_property": ["r²SCAN relaxation in a fixed cell, 6 runs (14 atoms, 210 k-points): from 5 s (1 step) to 21 s (5 steps) on 16 vCPUs (AMD EPYC), summing to 71 s.", "r²SCAN single point with band energies, 3 runs (14 atoms, 60 k-points, bands at 86 k-points): 3 to 8 s each on 16 vCPUs, summing to 18 s.", "Together these used 24 vCPU-minutes."]}}